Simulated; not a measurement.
{"film": "NbSi2", "face": "NbSi₂(10-12)", "precursor": "NbBr5", "co_reactants": ["SiHCl3", "H2"], "about": "A calculated cycle of thermal atomic layer deposition (ALD), in growth on one face of the film itself, so it says nothing of nucleation on another material. Its values are calculated, and use a measurement only where they say so. The precursor and the process may never have been tried, and volatility wasn't calculated. * marks an adsorbed species, (g) a gas and (s) a solid. Formulas show which atoms are joined, and no multiple bonds.", "caveat": "In rev-vdW-DF2's tests of this slab with Cl, CO and an adatom, a finer k-mesh than the energies' moved an energy of adsorption by up to 0.006 eV (0.5%), a wider cell (where the site was the same) by 0.01 eV (1.0%), and more held layers by 0.03 eV (2.5%), where the percentages are of those energies' mean size.", "series": ["Thermal ALD on NbSi₂(10-12) with SiHCl3 and then H2, in which the metal's precursor changes", "Thermal ALD on NbSi₂(10-12) from NbBr5, in which the co-reactant changes", "Thermal ALD from NbBr5 and SiHCl3 and then H2, in which the film or its face changes"], "conditions": "NbBr5 at 10 Pa for 2 s, then SiHCl3 at 100 Pa for 10 s, then H2 at 100 Pa for 10 s, each followed by 5 s in vacuum.", "method": {"slab": "The slab was cut from the crystal at rev-vdW-DF2's lattice (a = 4.810, c = 6.607 Å), and is 7.6 Å thick, with its lowest 52% of atoms held and Si outermost. In rev-vdW-DF2 it had the lowest surface energy, by only 1 to 3%, of 24 endings of 6 low-index faces that aren't polar, each in its smallest cell, at chemical potentials midway between those of the film's equilibria with its two neighbouring solids.", "dft": "Plane-wave PAW DFT in our DFT code. Each adsorbed fragment and each step was calculated alone on a slab about 11 to 14 Å wide. Learned potentials proposed poses and paths, and rev-vdW-DF2 gave the structures and the adsorbates' harmonic vibrations. r²SCAN+rVV10, optB88-vdW and RPBE are single points on those. optB88-vdW is close kin to rev-vdW-DF2, so their agreement shows little. RPBE has no dispersion, and can leave a molecule unbound on those structures, which acts as a false barrier to its landing, so its kinetics means little for bulky precursors.", "network": "The steps were listed by rule: the loss of each ligand, the scissions of small fragments, chosen transfers of H and of ligands, and the ways to volatile products. A step outside that list may be faster. A metal complex or silane that any of our cycles doses is taken only in the pose in which it lands, even where a step makes it on the face. Some have a form that is lower by 0.2 to about 2 eV, so such a step can be far too slow.", "rates": "Harmonic transition-state theory, on the adsorbates' own modes less a saddle's lowest, with those under 50 cm⁻¹ raised to that, and ideal gases with their full entropy. There's no tunnelling, and equivalent paths count once. Diffusion and a molecule's landing in its adsorbed state are assumed to have no barrier. An atom joins or leaves a solid, with no barrier, as a bare adatom. On a flat face a lone one usually lies well above the solid, so the last ligand may leave more easily at a real step or island. A metal atom can also do so with one of the face's O, as at a kink, and in a further run with one halogen. Either can give etching, which may or may not be real. Where DFT's layers of a compound film's own elements, or of Al or Zn, gather into islands, atoms also pass straight between those and the solids, which can speed etching as well as growth, though a step's values are a lone adatom's. Other atoms first have to leave theirs.", "simulation": "Our own mean-field rate equations, with 15 sites a nm² and nothing fitted to measurements, ran from the clean face for up to 100 cycles. Residues can go on building up for thousands, so even a growth that isn't marked as still changing may later fall, or stop. By-products never return, one with a metal, Si or B but no C or H leaves no faster than its vapour pressure in that functional allows (where it isn't also a reactant, and the calculated solids and 100 Pa of O2 can make it up; RPBE's is often many powers of ten above the others', and can give false etching), and the face keeps its structure. In a cycle, residues stay on top and block the face, and a solid that their chemical potentials favour is only noted. The precursor was also run by itself, on the steps that all its cycles on this face share, and once more with its metal's carbides, nitrides, oxides and phosphides free to grow and one atomic layer of the film within reach. Any carbon of its own can also become graphite, with no barrier, in a third such run, and in no other. In those three its own O, and its N except on a nitride, are crowded as its other fragments are. No other solid has a surface of its own, so the model can miss the growth of an oxide that ends a real window. The cycles ended sooner only where they repeated exactly, or were very slow to integrate. Any others are marked as still changing if their deposit varied by over 5% plus 0.005 atoms a nm² in the last 30, unless they swing. A swing's mean can depend on the time steps. The metal and each calculated compound of the film's two elements can grow, with no barrier to nucleation or to mixing, though a bare metal atom reaches a compound only through its pure solid, and one atomic layer of the earlier film can react in each cycle, or in the whole of a reactant's run by itself. Many windows rest on that depth. Si or B that nothing takes up stays adsorbed, so its dose limits itself by assumption. Bare foreign adatoms that are under 1e-20 a site name no solid, unless the face also holds islands of them, or bare carbon chains.", "crowding": "A fragment's binding weakens as in DFT's layers of it, or of one with the same two or more atoms other than H, and steeply beyond the densest, which a small cell can make too sharp for a large ligand. Any other, and NH3, is raised by the layer's spreading pressure times its van der Waals footprint, and if it's volatile by at most its binding. Any attraction in DFT's layers is left out, unless single atoms gather into islands. A gas with a calculated vapour pressure counts as volatile above 1e-4 Pa, a sharp switch that can itself start or stop the growth. Only this cycle's own layers lend their curves, so another cycle on this face may crowd the same fragment differently. A molecule that may lie on top of the layer takes almost no room, so one that evaporates slowly can pile up past a layer. A metal complex's saddle is raised as its reactants are, and any other by the mean of its two sides. There are no hydrogen bonds between unlike species, so NH3 and H2O are hindered too much. In 5678 of our rev-vdW-DF2 calculations of a fragment or a saddle in a layer of another, made after this rule was chosen, the mean rise was 0.52 eV, and 0.80 eV by this rule, whose mean error was 0.50 eV (77% of the rises' mean size). 40% of those layers were of O, CO, Cl or F, and 75% on pure metals. A full layer can jam, since a step's products need their whole size in it, which can give a false lack of growth. Growth can be very sensitive to those sizes: making one residue 7% smaller cut one cycle's a hundredfold, and giving fragments that differ only in H their own sizes, in place of one, moved some onsets by over 200 K, in several functionals alike. The model also assumes that H crowds only H, that bare metal atoms crowd only each other, that a co-reactant's own O, N, halogen, Si, B, Al or Zn species crowd only each other (but for O beside a halide or oxide precursor), and that all the rest crowd each other. In DFT's layers those groups do crowd each other. The assumption stands in for a real layer's defects and for reactions on top of it, so the groups' amounts can add up to more than a real face holds. One further run has a single group."}, "checks_against_measurements": ["This model missed our pass mark against published processes (70% of each outcome right, and temperatures within 50 K, better than guessing their median and 75% in order). So did an earlier version, whose cases guided its changes. It ran at its own doses, on flat faces, and is fitted to no case, but wasn't built blind to any. Growth counted, self-limited or not, at any temperature that the paper tried, unless one foreign solid stayed favoured. The figures are rev-vdW-DF2's. Its new cases are too few for a pass. Of 6 processes that grew the metal, it grew it in 3, but all of those are just old cases with one more dose. In 6 that grew an oxide or a nitride, it grew no metal, but nothing else either. For 7 precursors, its temperatures of decomposition were a mean 219 K from the published ones (42% of the absolute temperature; +162 K with its sign), or 120 K (23%; +40 K) if their carbon can become graphite, against 85 K for guessing their median. Many of the published ones are only upper bounds, and one is disputed. On the old cases, which are no test of the changes, it grew the metal in 19 of the 24 that did (RPBE in 4, and rev-vdW-DF2 in 2 if every adsorbate crowds every other), and wrongly in 3 of the 11 that didn't. It was off by 78 K (16%; +58 K) in 18 lowest reported temperatures of growth, against 47 K for guessing, and by 267 K (50%; +255 K) in 8 of decomposition, or 126 K (24%; +37 K) with graphite, against 86 K. Temperatures outside 50 to 650 °C count as those ends, and without graphite 9 of the 15 precursors didn't decompose below 650 °C. Most of the processes that grew the metal burn the ligands of Ru, Rh or Ir, and none confirms the model's growth from a chloride, or of a silicide or an aluminide.", "Against the tabulated enthalpies of 26 whole reactions of 12 precursors (halides, carbonyls and RuO₄), for each molecule of precursor, the mean absolute error was 1.57 eV (47% of the mean size) in rev-vdW-DF2, 1.59 (47%) in r²SCAN+rVV10, 1.94 (57%) in optB88-vdW and 1.76 (52%) in RPBE. Every one was too far uphill in every method, so the methods' spread doesn't show this error. VASP repeated three of them in all but RPBE, and was a further 0.05 to 0.36 eV uphill (2% to 13% of the error). In rev-vdW-DF2, 93 differences between them of over 0.3 eV (5.1 on average) were 15% off, and 95% had the right sign. So rev-vdW-DF2 missed our pass mark (0.5 eV and 15%). For 3 that burn two precursors' ligands, the mean absolute error was 5.53 eV (8.9% of the mean size) in rev-vdW-DF2, 4.46 (7.1%) in r²SCAN+rVV10, 5.67 (9.1%) in optB88-vdW and 4.88 (7.8%) in RPBE. So rev-vdW-DF2 missed our pass mark (the same).", "Against 15 barriers of small molecules on Ru, Rh, Ir and NiAl, derived from measurements (three are those of functionals that match molecular beams, one of them RPBE), the mean absolute error was 0.41 eV (46% of the mean size) in rev-vdW-DF2, 0.50 (55%) in r²SCAN+rVV10, 0.35 (39%) in optB88-vdW and 0.16 (18%) in RPBE. On average rev-vdW-DF2 put the 7 from the gas 0.56 eV (77%) too low, the 5 splittings on the surface 0.29 eV (31%) too low and the 3 recombinations 0.28 eV (22%) too high. In rev-vdW-DF2, 29 differences between them of over 0.2 eV (0.87 on average) were 58% off, and 86% had the right sign. So rev-vdW-DF2 missed our pass mark (0.2 eV and 25%, with differences under 50% off and 85% right in sign). RPBE met it. Trends between faces are barely tested. No measured case had a halogen, a precursor or a large ligand, or was on Mo or a silicide.", "Against 9 binding energies of H, O and small molecules on Ru, Rh and Ir, derived from measurements, the mean absolute error was 0.33 eV (29% of the mean size) in rev-vdW-DF2, 0.49 (43%) in r²SCAN+rVV10, 0.33 (29%) in optB88-vdW and 0.29 (25%) in RPBE. In rev-vdW-DF2, all of them were too strong. RPBE's error is mostly that of NH₃ and two alkanes, which it binds too weakly or not at all. In rev-vdW-DF2, 7 differences between them of over 0.2 eV (0.61 on average) were 25% off, and 100% had the right sign. So rev-vdW-DF2 missed our pass mark (0.2 eV and 25%, with differences under 50% off and 85% right in sign). Trends between faces are barely tested. No measured case had a halogen, a precursor or a large ligand, or was on Mo or a compound."], "this_network": {"fragments": 50, "steps": {"with a saddle": 60, "with no saddle on their lowest proposed path": 5, "with an estimated top": 4, "dropped, since a fragment of theirs falls apart by itself": 2}, "layers": 8}, "how_steps_are_given": "Each functional's list is the reaction energy and the barrier (electronic, in eV), and log10 of the rate constant per second at 200, 300 and 400 °C. All are for the bare face, and count from reactants that lie apart, so crowding changes them. A rate is the constant times each reactant's coverage, and a landing's is for one site at its dose's pressure. The bonds and the prefactor are rev-vdW-DF2's, and the prefactor goes with the electronic barrier at 300 °C. The lists of fastest steps rank only scissions, chosen transfers and desorption, and not additions or most other reverse steps, which may be faster.", "cycle": {"simulation": "rev-vdW-DF2's at 400 °C", "outcome": "etching; a dose converts or removes nearly all of the main solid within reach, so the amounts may depend on that assumed depth", "route": "A closed route for one unit of film, which doesn't run at any useful rate. It's pieced together from the commonest steps in any of that simulation's cycles, with a preference for taking up a co-reactant and for ordinary by-products.", "net": {"reaction": "NbBr5(g) + 2 SiHCl3(g) + 9/2 H2(g) → NbSi2(s) + 5 HBr(g) + 6 HCl(g)", "electronic energy, and free energy at 200, 300 and 400 °C with each gas at 1 bar, in eV": {"rev-vdW-DF2": [6.46, 3.99, 3.49, 3.0], "r²SCAN+rVV10": [6.93, 4.46, 3.96, 3.47], "optB88-vdW": [7.38, 4.9, 4.41, 3.92], "RPBE": [6.11, 3.64, 3.14, 2.66]}, "agreement": "The functionals agree on the sign at 300 °C, where they differ by up to 1.27 eV, or 34% of its mean size.", "by_other_methods": {"about": "Enthalpy at 298 K, partly from measurement. The gases and the solid's free atoms are in each method, in Gaussians, with rev-vdW-DF2's vibrations. The atoms condense by their elements' measured enthalpies of sublimation (CRC Handbook, 2000), and a compound forms from its elements in rev-vdW-DF2. It has no spin–orbit coupling, whose lowering of a heavy atom would put deposition further downhill. No rate or simulation uses it. Against the tabulated enthalpies of 12 reductions of gaseous halides and oxides by H₂, the mean absolute error was 0.46 eV (20% of the mean size) in ωB97M-V, 0.55 (23%) in ωB97M(2) and 0.35 (15%) in CCSD(T). So ωB97M-V missed our pass mark (0.5 eV and 15%). On the 26 reactions by which the slabs' methods were checked, the mean absolute error was 0.72 eV (21% of the mean size) in ωB97M-V, 0.85 (25%) in ωB97M(2) and 0.32 (9.4%) in CCSD(T). On the 3 that burn ligands, the mean absolute error was 1.68 eV (2.7% of the mean size) in ωB97M-V, 1.68 (2.7%) in ωB97M(2) and 0.32 (2.1%) in CCSD(T) (on the 1 that gave a value). No scored case had Rh or Ir.", "enthalpy_at_25_°C_eV": {"CCSD(T)": 5.26, "ωB97M-V": 5.05, "ωB97M(2)": 5.59}}}, "doses": [{"dose": "NbBr5", "sum": "3/7 NbSi2(s) + NbBr5(g) → 2/7 Nb5Si3(s) + 5 Br*", "steps": [{"step": "NbBr5(g) → NbBr5*", "rev-vdW-DF2": [-2.9, 0.0, 3.6, 3.5, 3.5], "r²SCAN+rVV10": [-2.97, 0.0, 3.6, 3.5, 3.5], "optB88-vdW": [-2.74, 0.0, 3.6, 3.5, 3.5], "RPBE": [-1.08, 0.0, 3.6, 3.5, 3.5]}, {"step": "NbBr5* → NbBr4* + Br*, with no saddle by assumption", "note": "Many starts of NbBr5* fell apart as they relaxed on the learned potential PET-MAD, so the simulation lets it split and rejoin with no saddle, beside any path that has one. DFT didn't test that.", "reaction_energy_eV": {"rev-vdW-DF2": -0.97, "r²SCAN+rVV10": -1.09, "optB88-vdW": -0.92, "RPBE": -1.0}}, {"step": "NbBr4* → NbBr3* + Br*", "rev-vdW-DF2": [-0.6, 0.13, 11.1, 11.3, 11.5], "r²SCAN+rVV10": [-0.83, 0.11, 11.3, 11.5, 11.7], "optB88-vdW": [-0.65, 0.14, 11.1, 11.3, 11.5], "RPBE": [-0.64, 0.12, 11.3, 11.5, 11.6], "bonds_at_the_saddle": "Nb–Br 3.33 Å", "log10_prefactor": 12.5}, {"step": "NbBr3* → NbBr2* + Br*", "rev-vdW-DF2": [-0.19, 0.36, 9.0, 9.7, 10.2], "r²SCAN+rVV10": [-0.04, 0.56, 6.9, 7.9, 8.6], "optB88-vdW": [-0.11, 0.38, 8.8, 9.5, 10.0], "RPBE": [0.16, 0.31, 9.6, 10.1, 10.5], "bonds_at_the_saddle": "Nb–Br 3.38 Å", "log10_prefactor": 12.8}, {"step": "NbBr2* → NbBr* + Br*", "rev-vdW-DF2": [-0.02, 0.38, 9.0, 9.7, 10.2], "r²SCAN+rVV10": [-0.15, 0.32, 9.6, 10.2, 10.6], "optB88-vdW": [-0.01, 0.38, 9.0, 9.7, 10.2], "RPBE": [-0.54, 0.0, 13.0, 13.1, 13.1], "bonds_at_the_saddle": "Nb–Br 3.42 Å", "log10_prefactor": 13.0}, {"step": "NbBr* → Nb* + Br*", "rev-vdW-DF2": [0.74, 1.02, 1.5, 3.4, 4.7], "r²SCAN+rVV10": [0.55, 1.09, 0.8, 2.8, 4.3], "optB88-vdW": [0.78, 1.05, 1.2, 3.2, 4.5], "RPBE": [0.98, 1.2, -0.4, 1.8, 3.4], "bonds_at_the_saddle": "Nb–Br 3.50 Å", "log10_prefactor": 12.4}, {"step": "Nb* → Nb(s)", "reaction_energy_eV": {"rev-vdW-DF2": -0.3, "r²SCAN+rVV10": 0.05, "optB88-vdW": -0.34, "RPBE": -0.16}}, {"step": "5/7 NbSi2(s) → 1/7 Nb5Si3(s) + Si*", "times": "3/5", "reaction_energy_eV": {"rev-vdW-DF2": 0.27, "r²SCAN+rVV10": 0.28, "optB88-vdW": 0.15, "RPBE": 0.23}}, {"step": "3/2 Nb(s) + Si* → 1/2 Nb3Si2(s)", "times": "2/3", "reaction_energy_eV": {"rev-vdW-DF2": -1.47, "r²SCAN+rVV10": -1.74, "optB88-vdW": -1.35, "RPBE": -1.48}}, {"step": "5 Nb3Si2(s) → 3 Nb5Si3(s) + Si*", "times": "1/15", "reaction_energy_eV": {"rev-vdW-DF2": -0.16, "r²SCAN+rVV10": -0.1, "optB88-vdW": -0.27, "RPBE": -0.27}}]}, {"dose": "SiHCl3", "sum": "2/7 Nb5Si3(s) + 2 SiHCl3(g) → 10/7 NbSi2(s) + 2 HCl(g) + 4 Cl*", "steps": [{"step": "SiHCl3(g) → SiHCl3*", "times": "2", "rev-vdW-DF2": [-0.4, 0.0, 4.8, 4.8, 4.7], "r²SCAN+rVV10": [-0.4, 0.0, 4.8, 4.8, 4.8], "optB88-vdW": [-0.5, 0.0, 4.8, 4.8, 4.8], "RPBE": [0.21, 0.21, -1.0, -0.3, 0.2]}, {"step": "SiHCl3* → SiCl3* + H*", "times": "2", "rev-vdW-DF2": [-0.94, 0.14, 10.8, 11.0, 11.1], "r²SCAN+rVV10": [-0.9, 0.14, 10.7, 10.9, 11.1], "optB88-vdW": [-0.79, 0.21, 10.0, 10.3, 10.6], "RPBE": [-0.47, 0.43, 7.7, 8.4, 8.9], "bonds_at_the_saddle": "Si–H 1.55 Å", "log10_prefactor": 12.2}, {"step": "SiCl3* → SiCl2* + Cl*", "times": "2", "rev-vdW-DF2": [-0.39, 0.12, 11.2, 11.4, 11.6], "r²SCAN+rVV10": [-0.5, 0.15, 10.9, 11.1, 11.3], "optB88-vdW": [-0.38, 0.15, 10.9, 11.1, 11.3], "RPBE": [-0.44, 0.2, 10.4, 10.8, 11.0], "bonds_at_the_saddle": "Cl–Si 2.42 Å", "log10_prefactor": 12.5}, {"step": "SiCl2* → SiCl* + Cl*", "times": "2", "rev-vdW-DF2": [-0.88, 0.21, 10.2, 10.6, 10.9], "r²SCAN+rVV10": [-0.96, 0.3, 9.2, 9.8, 10.2], "optB88-vdW": [-0.76, 0.31, 9.1, 9.7, 10.1], "RPBE": [-0.69, 0.27, 9.6, 10.1, 10.4], "bonds_at_the_saddle": "Si–Cl 2.34 Å", "log10_prefactor": 12.4}, {"step": "SiCl* → Cl* + Si*", "times": "2", "rev-vdW-DF2": [-0.1, 0.69, 5.3, 6.6, 7.5], "r²SCAN+rVV10": [-0.1, 0.89, 3.1, 4.8, 5.9], "optB88-vdW": [-0.16, 0.71, 5.1, 6.4, 7.3], "RPBE": [0.0, 0.83, 3.8, 5.3, 6.4], "bonds_at_the_saddle": "Si–Cl 2.62 Å", "log10_prefactor": 12.6}, {"step": "1/7 Nb5Si3(s) + Si* → 5/7 NbSi2(s)", "times": "2", "reaction_energy_eV": {"rev-vdW-DF2": -0.27, "r²SCAN+rVV10": -0.28, "optB88-vdW": -0.15, "RPBE": -0.23}}, {"step": "Cl* + H* → HCl*", "times": "2", "rev-vdW-DF2": [1.67, 1.72, -4.6, -1.4, 0.9], "r²SCAN+rVV10": [1.86, 1.88, -6.3, -2.8, -0.3], "optB88-vdW": [1.62, 1.7, -4.4, -1.2, 1.0], "RPBE": [1.36, 1.48, -2.0, 0.8, 2.7], "bonds_at_the_saddle": "Cl–H 1.36 Å", "log10_prefactor": 13.7}, {"step": "HCl* → HCl(g)", "times": "2", "rev-vdW-DF2": [0.23, 0.23, 11.8, 12.1, 12.3], "r²SCAN+rVV10": [0.23, 0.23, 11.9, 12.1, 12.3], "optB88-vdW": [0.27, 0.27, 11.4, 11.8, 12.0], "RPBE": [-0.02, 0.0, 13.0, 13.1, 13.1], "log10_prefactor": 14.1}]}, {"dose": "H2", "sum": "9/2 H2(g) + 5 Br* + 4 Cl* → 5 HBr(g) + 4 HCl(g)", "steps": [{"step": "H2(g) → H2*", "times": "9/2", "rev-vdW-DF2": [-0.23, 0.0, 5.5, 5.3, 5.2], "r²SCAN+rVV10": [-0.3, 0.0, 5.8, 5.7, 5.7], "optB88-vdW": [-0.16, 0.0, 4.9, 4.8, 4.7], "RPBE": [-0.02, 0.0, 3.3, 3.5, 3.6]}, {"step": "H2* → 2 H*", "times": "9/2", "note": "Its top is the highest of several saddles.", "rev-vdW-DF2": [-0.68, 0.67, 6.6, 7.8, 8.7], "r²SCAN+rVV10": [-0.78, 0.73, 6.0, 7.3, 8.3], "optB88-vdW": [-0.68, 0.63, 7.0, 8.2, 9.1], "RPBE": [-0.61, 0.65, 6.8, 8.0, 8.9], "bonds_at_the_saddle": "H–H 0.77 Å", "log10_prefactor": 13.7}, {"step": "Br* + H* → HBr*", "times": "5", "rev-vdW-DF2": [1.76, 1.86, -5.9, -2.4, 0.0], "r²SCAN+rVV10": [1.94, 2.03, -7.7, -3.9, -1.3], "optB88-vdW": [1.72, 1.83, -5.6, -2.2, 0.2], "RPBE": [1.49, 1.62, -3.4, -0.4, 1.7], "bonds_at_the_saddle": "Br–H 1.50 Å", "log10_prefactor": 13.9}, {"step": "HBr* → HBr(g)", "times": "5", "rev-vdW-DF2": [0.26, 0.26, 11.9, 12.3, 12.5], "r²SCAN+rVV10": [0.28, 0.28, 11.8, 12.2, 12.4], "optB88-vdW": [0.3, 0.3, 11.6, 12.0, 12.3], "RPBE": [-0.04, 0.0, 13.0, 13.1, 13.1], "log10_prefactor": 14.6}, {"step": "Cl* + H* → HCl*", "times": "4", "values": "as above"}, {"step": "HCl* → HCl(g)", "times": "4", "values": "as above"}]}]}, "competing_reactions": {"fastest_steps_of_each_reactant_and_ligand": {"NbBr5*": [{"step": "NbBr5* → NbBr4* + Br*, with no saddle by assumption", "values": "as above"}, {"step": "NbBr5* → NbBr4* + Br*", "rev-vdW-DF2": [-0.97, 0.13, 11.3, 11.5, 11.7], "r²SCAN+rVV10": [-1.09, 0.11, 11.5, 11.7, 11.9], "optB88-vdW": [-0.92, 0.13, 11.3, 11.6, 11.7], "RPBE": [-1.0, 0.12, 11.5, 11.7, 11.8], "bonds_at_the_saddle": "Nb–Br 3.16 Å", "log10_prefactor": 12.7}, {"step": "NbBr5* + Si* → NbBr4* + SiBr*", "note": "In DFT further bonds parted beyond its top.", "rev-vdW-DF2": [-0.81, 0.44, 8.2, 9.0, 9.6], "r²SCAN+rVV10": [-0.91, 0.48, 7.8, 8.7, 9.3], "optB88-vdW": [-0.7, 0.51, 7.4, 8.3, 9.0], "RPBE": [-0.93, 0.52, 7.4, 8.3, 9.0], "bonds_at_the_saddle": "Nb–Br 3.48 Å, Br–Si 3.39 Å", "log10_prefactor": 12.9}, {"step": "NbBr5* → NbBr5(g)", "rev-vdW-DF2": [2.9, 2.9, -11.9, -6.7, -3.1], "r²SCAN+rVV10": [2.97, 2.97, -12.7, -7.4, -3.7], "optB88-vdW": [2.74, 2.74, -10.2, -5.3, -1.9], "RPBE": [1.08, 1.08, 7.4, 9.2, 10.5], "log10_prefactor": 18.7}], "SiHCl3*": [{"step": "SiHCl3* → SiHCl3(g)", "rev-vdW-DF2": [0.4, 0.4, 12.3, 12.8, 13.1], "r²SCAN+rVV10": [0.4, 0.4, 12.3, 12.8, 13.1], "optB88-vdW": [0.5, 0.5, 11.2, 11.9, 12.4], "RPBE": [-0.21, 0.0, 13.0, 13.1, 13.1], "log10_prefactor": 16.3}, {"step": "SiHCl3* → SiHCl2* + Cl*", "note": "Its top isn't a converged saddle, but is held where a learned potential's was.", "rev-vdW-DF2": [-1.12, 0.05, 11.6, 11.7, 11.7], "r²SCAN+rVV10": [-1.18, 0.03, 11.9, 11.9, 11.9], "optB88-vdW": [-0.98, 0.14, 10.7, 10.9, 11.1], "RPBE": [-0.65, 0.27, 9.3, 9.7, 10.1], "log10_prefactor": 12.1}, {"step": "SiHCl3* → SiCl3* + H*", "values": "as above"}], "H2*": [{"step": "H2* → H2(g)", "rev-vdW-DF2": [0.23, 0.23, 13.0, 13.1, 13.1], "r²SCAN+rVV10": [0.3, 0.3, 12.4, 12.8, 13.1], "optB88-vdW": [0.16, 0.16, 13.0, 13.1, 13.1], "RPBE": [0.02, 0.02, 13.0, 13.1, 13.1], "log10_prefactor": 15.1}, {"step": "H2* → 2 H*", "values": "as above"}, {"step": "H2* + Br* → HBr* + H*", "rev-vdW-DF2": [1.09, 1.46, -1.4, 1.1, 3.0], "r²SCAN+rVV10": [1.16, 1.52, -2.1, 0.6, 2.5], "optB88-vdW": [1.04, 1.44, -1.2, 1.3, 3.1], "RPBE": [0.88, 1.45, -1.3, 1.3, 3.1], "bonds_at_the_saddle": "H–H 1.31 Å, H–Br 1.55 Å", "log10_prefactor": 14.0}]}, "the_precursor_alone": {"about": "One dose and purge of the precursor on the clean face at 400 °C, in rev-vdW-DF2's simulation.", "gases_given_off_less_taken_up_per_nm2": {"NbBr4(g)": 230, "NbBr5(g)": -230, "Br2(g)": 87, "SiBr2(g)": 6.0, "SiBr4(g)": 4.0, "Br(g)": 0.072}, "left_on_each_nm2": {"Br*": 6.5}, "doubt": "For its gases to leave at 400 °C, the model's crowding has to weaken their binding: Br2's by at least 1.8 eV. On a real face they may stay, or react in another way.", "one_of_its_routes": "NbBr5(g) → NbBr4(g) + 1/2 Br2(g)", "steps": [{"step": "NbBr5(g) → NbBr5*", "values": "as above"}, {"step": "NbBr5* → NbBr4* + Br*, with no saddle by assumption", "values": "as above"}, {"step": "NbBr4* → NbBr4(g)", "rev-vdW-DF2": [3.36, 3.36, -16.3, -10.3, -6.1], "r²SCAN+rVV10": [3.32, 3.32, -15.8, -9.9, -5.7], "optB88-vdW": [3.16, 3.16, -14.2, -8.5, -4.6], "RPBE": [1.64, 1.64, 2.0, 4.8, 6.8], "log10_prefactor": 19.3}, {"step": "2 Br* → Br2(g)", "times": "1/2", "note": "No minimum was found for Br2*, whose pieces stand for it.", "rev-vdW-DF2": [4.04, 4.04, -26.6, -19.3, -14.2], "r²SCAN+rVV10": [4.4, 4.4, -30.5, -22.5, -16.9], "optB88-vdW": [4.01, 4.01, -26.3, -19.0, -13.9], "RPBE": [3.23, 3.23, -18.0, -12.2, -8.1], "log10_prefactor": 16.2}]}, "by_thermodynamics": {"about": "Each reactant's most favourable overall reaction by itself or with the film, whatever its rate, among the calculated solids and this network's gases, by rev-vdW-DF2's free energy at 300 °C.", "NbBr5": {"reaction": "1.321 NbSi2(s) + NbBr5(g) → 0.4643 Nb5Si3(s) + 5/4 SiBr4(g)", "electronic energy, and free energy at 200, 300 and 400 °C with each gas at 1 bar, in eV": {"rev-vdW-DF2": [-0.17, -0.28, -0.3, -0.32], "r²SCAN+rVV10": [-0.36, -0.48, -0.5, -0.52], "optB88-vdW": [-0.18, -0.3, -0.32, -0.34], "RPBE": [-0.28, -0.39, -0.41, -0.43]}, "agreement": "The functionals agree on the sign at 300 °C, where they differ by up to 0.20 eV, or 52% of its mean size."}, "SiHCl3": {"reaction": "SiHCl3(g) → 1/4 Si(s) + 3/4 SiCl4(g) + 1/2 H2(g)", "electronic energy, and free energy at 200, 300 and 400 °C with each gas at 1 bar, in eV": {"rev-vdW-DF2": [-0.01, -0.08, -0.09, -0.1], "r²SCAN+rVV10": [0.0, -0.07, -0.08, -0.09], "optB88-vdW": [0.0, -0.06, -0.07, -0.09], "RPBE": [0.08, 0.01, 0.0, -0.01]}, "agreement": "The functionals disagree on the sign at 300 °C, where they differ by up to 0.09 eV."}, "H2": "none"}, "decomposition_in_the_gas": {"method": "Single points in Gaussian bases in our DFT code, on PBE0-D3(BJ) structures, for the single steps that a search with the learned potential OrbMol-v2 found likeliest. Saddles have transition-state theory's rates, and bonds that break without one a ceiling, from rejoining at every collision. The rates are for 10 Pa of the vapour in 100 Pa of N2, and are forward ones alone, so less is lost where the products rejoin. Surfaces, chains and routes of several steps aren't counted, and can be far faster. Against 5 measured rates of silanes' and aluminium alkyls' eliminations at high pressure, the rates were off by a mean factor of 18.1 in ωB97M-V, 19.8 in PBE0-D3(BJ) and 86.0 in r²SCAN-D4. As free-energy barriers, in ωB97M-V, 8 differences between them of over 0.2 eV (0.68 on average) were 29% off, and 100% had the right sign. So ωB97M-V missed our pass mark (tenfold, with differences under 50% off and 85% right in sign). No transition metal's rate was checked, nor the slowing at low pressure. These rates aren't in the simulation.", "NbBr5": {"fastest_at_400_°C": "NbBr5 → NbBr4 + Br", "doubts": ["Some of these results are doubtful; see the notes after them."], "log10 of a ceiling on the calculated channels' forward rate per second at 200, 300 and 400 °C": {"ωB97M-V": [-3.3, -0.5, 1.4], "PBE0-D3(BJ)": [-6.2, -2.6, -0.3], "r²SCAN-D4": [-8.3, -4.1, -1.5], "ωB97M(2)": [-6.5, -2.8, -0.4], "CCSD(T)": [-5.9, -2.4, -0.1]}, "notes_on_the_results": {"doubts": ["ωB97M-V's energy of NbBr5 → NbBr4 + Br is 27 kJ/mol below CCSD(T)'s 224 (both electronic), so the main value is unsure."]}}, "SiHCl3": {"fastest_at_400_°C": "SiHCl3 → SiCl2 + HCl", "log10 of the calculated channels' forward rate per second at 200, 300 and 400 °C": {"ωB97M-V": [-18.0, -12.5, -8.6], "PBE0-D3(BJ)": [-16.2, -11.0, -7.4], "r²SCAN-D4": [-15.6, -10.5, -7.0], "ωB97M(2)": [-18.8, -13.1, -9.2], "CCSD(T)": [-18.4, -12.8, -8.9]}}, "H2": {"fastest_at_400_°C": "H2 → 2 H", "log10 of a ceiling on the calculated channels' forward rate per second at 200, 300 and 400 °C": {"ωB97M-V": [-39.8, -31.6, -25.8], "PBE0-D3(BJ)": [-38.0, -30.1, -24.5], "r²SCAN-D4": [-39.4, -31.3, -25.6], "ωB97M(2)": [-39.8, -31.6, -25.8], "CCSD(T)": [-40.2, -31.9, -26.1]}}}}, "simulated_growth": {"about": "Simulated every 25 °C. Growth is the metal's atoms a nm² in the last cycle, and counts from 0.15. It's unlimited, as in chemical vapour deposition, if it's over 30 or if a dose of the precursor by itself still deposits over a quarter as much after 200 to 1,900 s of it, on the shared steps, which lack any traps or routes that this cycle's add. That deposit may then still be changing, by tenfold or more. What one reactant deposits otherwise is named at about that share, and etching is a net loss of the metal. Such rates assume an endless supply of gas. Self-limited growth needn't be saturated, since the cycle may clear the residues that stop a reactant by itself. A window is where growth is self-limited, the metal's share of the deposit is within 9 at.% of the film's, the precursor doesn't go on depositing with its residues, and no foreign solid is named. One is named only if it's favoured at the end of every dose (in unlimited growth, of the precursor's), among the elements and the incomplete set of compounds, nearly all binary, that were calculated. The face also has to hold over one atom a nm² of each of its foreign elements, even if only in whole ligands, so a solid may be favoured within a window too. Of several, the one that gains most for each of its atoms is named, though another may be more stable. All four functionals put every checked deposition from a halide, a carbonyl or RuO4 too far uphill, by about half of its enthalpy's mean size, so a lack of growth, or etching, may be false even where they agree.", "doubt": "NbBr4 leaves as fast as its vapour pressure in the model allows at 50 °C in rev-vdW-DF2; 50 °C in r²SCAN+rVV10; 100 °C in optB88-vdW. That rate is an upper bound, and the pressure can be several powers of ten off, so any etching, onset or end of growth there is unsure. In rev-vdW-DF2 at 200 to 400 °C a dose converts or removes nearly all of the main solid in the one layer within reach, so with a deeper reach it might go on. Near or below the simulated amounts of Br* and Cl*, DFT's layers rebuild the face or react, so their saturation is unsure, and a real face may go on reacting.", "rev-vdW-DF2": {"outcomes": {"50 to 125 °C": "no growth of NbSi2, with solid Nb3Br8 favoured", "150 to 175 °C": "etching", "200 to 650 °C": "etching; a dose converts or removes nearly all of the main solid within reach, so the amounts may depend on that assumed depth"}, "°C": [100, 150, 200, 250, 300, 350, 400], "Nb in a cycle": [0, -0.16, -2.2, -4.8, -5.0, -5.0, -5.0], "Si in a cycle": [0, -0.31, -4.3, -9.7, -10, -10, -10], "Nb from the precursor alone": [0, "etches all within reach", "etches all within reach", "etches all within reach", "etches all within reach", "etches all within reach", "etches all within reach"], "at_125_°C_where_the_cycles_give_no_growth": {"left_on_each_nm2": {"Br*": 7.4, "Cl*": 4.3, "H*": 2.0, "NbCl3*": 1.0}}}, "r²SCAN+rVV10": {"outcomes": {"50 to 175 °C": "no growth of NbSi2, with solid Nb3Br8 favoured", "200 to 225 °C": "etching", "250 to 650 °C": "etching; a dose converts or removes nearly all of the main solid within reach, so the amounts may depend on that assumed depth"}, "°C": [100, 150, 200, 250, 300, 350, 400], "Nb in a cycle": [0, -0.0092, -0.3, -4.2, -4.9, -5.0, -5.0], "Si in a cycle": [0, -0.019, -0.61, -8.3, -9.9, -10, -10], "Nb from the precursor alone": [0, -0.063, "etches all within reach", "etches all within reach", "etches all within reach", "etches all within reach", "etches all within reach"], "still_changing_in_the_last_cycle": "150 °C", "at_175_°C_where_the_cycles_give_no_growth": {"left_on_each_nm2": {"Br*": 7.4, "NbCl3*": 3.0, "H*": 2.2, "Cl*": 0.12}}}, "optB88-vdW": {"outcomes": {"50 °C": "no growth of NbSi2, with solid Nb3Br8 favoured", "75 to 100 °C": "no growth of NbSi2", "125 °C": "no growth of NbSi2, with solid Nb3Br8 favoured", "150 °C": "etching, with solid Nb3Br8 favoured", "175 °C": "etching", "200 to 650 °C": "etching; a dose converts or removes nearly all of the main solid within reach, so the amounts may depend on that assumed depth"}, "°C": [100, 150, 200, 250, 300, 350, 400], "Nb in a cycle": [0, -0.16, -2.7, -4.9, -5.0, -5.0, -5.0], "Si in a cycle": [-0.015, -0.33, -5.5, -9.8, -10, -10, -10], "Nb from the precursor alone": [0, "etches all within reach", "etches all within reach", "etches all within reach", "etches all within reach", "etches all within reach", "etches all within reach"], "still_changing_in_the_last_cycle": "75 and 125 °C", "where_the_film_loses_almost_only_Si,_which_can't_last": "100 °C", "at_125_°C_where_the_cycles_give_no_growth": {"left_on_each_nm2": {"Br*": 7.4, "NbCl3*": 2.5, "H*": 2.0, "Cl*": 1.1}}}, "RPBE": {"outcomes": {"50 to 100 °C": "no growth of NbSi2", "125 to 150 °C": "etching", "175 to 650 °C": "etching; a dose converts or removes nearly all of the main solid within reach, so the amounts may depend on that assumed depth"}, "°C": [100, 150, 200, 250, 300, 350, 400], "Nb in a cycle": [-0.14, -1.3, -4.1, -5.0, -5.0, -5.0, -5.0], "Si in a cycle": [-0.29, -2.7, -8.3, -10, -10, -10, -10], "Nb from the precursor alone": ["etches all within reach", "etches all within reach", "etches all within reach", "etches all within reach", "etches all within reach", "etches all within reach", "etches all within reach"], "at_100_°C_where_the_cycles_give_no_growth": {"left_on_each_nm2": {"SiBr*": 6.3, "Br*": 5.3, "H*": 0.074}}}, "rev-vdW-DF2, if every adsorbate crowds every other": {"50 °C": "no growth of NbSi2", "75 to 175 °C": "no growth of NbSi2, with solid Nb3Br8 favoured", "200 to 250 °C": "etching", "275 to 650 °C": "etching; a dose converts or removes nearly all of the main solid within reach, so the amounts may depend on that assumed depth"}, "rev-vdW-DF2, if a metal atom can join or leave the film with one halogen, as at a kink": {"50 to 75 °C": "no growth of NbSi2", "100 to 125 °C": "etching", "150 to 650 °C": "etching; a dose converts or removes nearly all of the main solid within reach, so the amounts may depend on that assumed depth"}}, "one_simulated_cycle": {"about": "Cycle 3 of rev-vdW-DF2's simulation at 400 °C, on each nm². Only the largest amounts are given.", "doses": [{"dose": "NbBr5", "gases_given_off_less_taken_up": {"NbBr4(g)": 230, "NbBr5(g)": -220, "Br2(g)": 87, "SiBr2(g)": 6.4, "SiBr4(g)": 3.6, "Br(g)": 0.072}, "left_after_its_purge": {"Br*": 6.5, "Cl*": 0.54}, "change_in_solids": {"NbSi2(s)": -5.0}}, {"dose": "SiHCl3", "gases_given_off_less_taken_up": {"SiHCl3(g)": -8.7, "SiCl2(g)": 8.3, "HCl(g)": 3.7, "H2(g)": 2.3, "SiBr2(g)": 0.44, "HBr(g)": 0.36}, "left_after_its_purge": {"Cl*": 6.4, "Br*": 5.3}, "change_in_solids": {}}, {"dose": "H2", "gases_given_off_less_taken_up": {"HCl(g)": 5.8, "H2(g)": -4.0, "HBr(g)": 2.1}, "left_after_its_purge": {"Br*": 3.2, "Cl*": 0.54}, "change_in_solids": {}}]}, "simulated_window_up_to_400_°C": {"rev-vdW-DF2": "none", "r²SCAN+rVV10": "none", "optB88-vdW": "none", "RPBE": "none", "agreement": "No functional has one.", "rev-vdW-DF2, if every adsorbate crowds every other": "none", "rev-vdW-DF2, if a metal atom can join or leave the film with one halogen, as at a kink": "none"}}